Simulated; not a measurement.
{"formula": "C12H16MoO7P", "space_group": "P-1", "property": "spin–orbit splittings at the band edges", "method": {"name": "r²SCAN with spin–orbit coupling", "program": "dft", "known_error": "In our tests on 11 semiconductors with no atom heavier than tellurium, r²SCAN's split-off energies were typically 5% under the measured ones (in Carrier and Wei, arXiv:cond-mat/0403409), while its gaps are usually too narrow, and its spin splittings have had only one test against measurement (Sakano et al., arXiv:1205.3005)."}, "notes": ["The bands, and so the gap, were made self-consistent with spin–orbit coupling, with no atom moved.", "The crystal has an inversion, which with time reversal keeps every level twofold, so no band's spins are split.", "Coordinates of k are in the reciprocal axes of the conventional cell.", "The remaining notes are on the crystal's structure and ground state.", "In a crystal of molecules, the gap in r²SCAN+rVV10 was typically 35 to 45% narrower than by G₀W₀ in our tests."], "values": {"r²SCAN_gap_without_the_coupling_eV": 2.46, "r²SCAN_gap_with_the_coupling_eV": 2.45, "valence_top_at": "zone-boundary point k = (0.5, −0.5, 0)", "conduction_bottom_at": "zone-boundary point k = (0.5, −0.5, 0)", "valence_spin_splitting_meV": 0, "valence_spin_splitting_coefficient_α_eV_Å": 0, "conduction_spin_splitting_meV": 0, "conduction_spin_splitting_coefficient_α_eV_Å": 0}, "structure": {"cell": {"a": 7.873, "b": 10.011, "c": 10.513, "alpha": 105.04, "beta": 111.79, "gamma": 102.48}, "sites": [["Mo", "2i", 0.1728, 0.1209, 0.0028], ["H", "2i", -0.014, 0.4062, 0.8352], ["H", "2i", 0.0328, 0.8467, 0.5201], ["H", "2i", 0.0416, 0.4318, 0.419], ["H", "2i", 0.0859, 0.7124, 0.4057], ["H", "2i", 0.2019, 0.4386, 0.596], ["H", "2i", 0.1985, 0.475, 0.0088], ["H", "2i", 0.1882, 0.5581, 0.8763], ["H", "2i", 0.2627, 0.8914, 0.5195], ["H", "2i", 0.2645, 0.5846, 0.535], ["H", "2i", 0.2669, 0.1614, 0.5456], ["H", "2i", 0.3249, 0.118, 0.3221], ["H", "2i", 0.4118, 0.7991, 0.9607], ["H", "2i", 0.4389, 0.3242, 0.7023], ["H", "2i", 0.471, 0.4283, 0.1234], ["H", "2i", 0.5017, 0.0113, 0.1654], ["H", "2i", 0.5054, 0.1671, 0.6581], ["C", "2i", 0.0645, 0.8304, 0.0569], ["C", "2i", 0.0986, 0.933, 0.8476], ["C", "2i", 0.1075, 0.8291, 0.4518], ["C", "2i", 0.1445, 0.4549, 0.8912], ["C", "2i", 0.193, 0.4664, 0.5009], ["C", "2i", 0.2984, 0.4091, 0.3202], ["C", "2i", 0.3685, 0.3052, 0.2457], ["C", "2i", 0.3795, 0.1691, 0.2596], ["C", "2i", 0.3851, 0.2043, 0.6576], ["C", "2i", 0.4497, 0.3306, 0.1498], ["C", "2i", 0.4699, 0.112, 0.1751], ["C", "2i", 0.4856, 0.7884, 0.8922], ["P", "2i", 0.1686, 0.1896, 0.8054], ["O", "2i", 0.0429, 0.885, 0.3356], ["O", "2i", 0.0762, 0.8243, 0.7584], ["O", "2i", 0.1959, 0.7885, 0.0881], ["O", "2i", 0.2311, 0.3613, 0.8266], ["O", "2i", 0.2576, 0.5079, 0.2835], ["O", "2i", 0.2897, 0.3847, 0.4377], ["O", "2i", 0.3209, 0.147, 0.7511]], "relaxed_in": "r²SCAN+rVV10", "starting_structure": "a measured one from the Crystallography Open Database"}, "ground_state": {"method": "r²SCAN+rVV10", "program": "dft", "energy_above_hull_meV_per_atom": 272, "magnetic_order": "none"}, "notes_on_the_results": {"notes": ["Without the coupling, neither edge is a threefold level that lies clear of the other bands, so no split-off energy is given.", "The remaining notes are on the crystal's structure and ground state.", "Its volume ends 6% smaller than in the measured structure from which it began. The calculation leaves out thermal and zero-point expansion."]}, "run_times": {"this_property": ["r²SCAN single point, 2 runs (74 atoms): 20 s (18 k-points) and 44 s (60 k-points) on 16 vCPUs (Intel Xeon).", "r²SCAN single point with band energies, 3 runs (74 atoms, 18 k-points): from 25 s (bands at 15 k-points) to 58 s (bands at 76 k-points) on 16 vCPUs (Intel Xeon), summing to 2.1 min.", "r²SCAN+SOC single point with band energies (74 atoms, 18 k-points, with a search for the band edges over many further k-points): 2.0 min on 16 vCPUs (Intel Xeon).", "Together these used 84 vCPU-minutes."]}}